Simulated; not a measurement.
{"formula": "HfCu6Si2", "space_group": "P4/mmm", "property": "plasma frequency and Fermi velocity", "method": {"name": "r²SCAN", "program": "The DFT code and BoltzTraP2 26.3.1", "known_error": "In our tests on 28 metals, its plasma frequencies missed the measured ones by 13% in the median and were mostly too high, most of all in the magnets Fe and FeSn, at 1.7 and 2.6 times the measured."}, "notes": ["BoltzTraP2 interpolated the bands from 2736 irreducible k-points. The sums over the Fermi surface are at 300 K, without spin–orbit coupling. The plasma frequency is Drude's, unscreened. All electrons are taken to have one mean free path λ, which isn't calculated. Correlations that make electrons heavier are left out."], "values": {"plasma_frequency_eV": 5.25, "rms_fermi_velocity_1e5_m_per_s": 6.25, "resistivity_times_mean_free_path_1e-16_ohm_m2": 12.0, "lowest_plasma_frequency_eV": 5.0, "highest_plasma_frequency_eV": 5.72, "resistivity_times_mean_free_path_along_best_axis_1e-16_ohm_m2": 10.7, "resistivity_times_mean_free_path_along_worst_axis_1e-16_ohm_m2": 12.7}, "structure": {"cell": {"a": 3.692, "c": 8.53}, "sites": [["Hf", "1a", 0, 0, 0], ["Cu", "1b", 0, 0, 0.5], ["Cu", "1d", 0.5, 0.5, 0.5], ["Cu", "4i", 0, 0.5, 0.296], ["Si", "2h", 0.5, 0.5, 0.134]], "relaxed_in": "r²SCAN", "starting_structure": "a calculated one from the Alexandria database"}, "ground_state": {"method": "r²SCAN", "program": "dft", "energy_above_hull_meV_per_atom": 48, "magnetic_order": "none"}, "notes_on_the_results": {"notes": ["The plasma frequency is 5.00 eV in the ab plane and 5.72 along c, with a root mean square of 5.25. On their own k-mesh, these sums have 0.35 states per eV and atom at the Fermi level.", "The resistivity times λ is 12.7 × 10⁻¹⁶ Ω m² in the ab plane and 10.7 along c, with a harmonic mean of 12.0."]}, "run_times": {"this_property": ["r²SCAN single point with band energies, 2 runs (9 atoms, 384 k-points): 16 s (bands at 75 k-points) and 21 s (bands at 168 k-points) on 4 vCPUs (AMD EPYC).", "r²SCAN single point with band energies, 9 runs (9 atoms, 384 k-points): from 10 s (bands at 420 k-points) to 16 s (bands at 912 k-points) on 16 vCPUs (AMD EPYC), summing to 2.1 min.", "BoltzTraP2, band interpolation and Boltzmann transport, 5 runs (9 atoms, 4 bands): from 10 s (75 irreducible k-points) to 87 s (2,736 irreducible k-points) on 4 vCPUs (AMD EPYC), summing to 2.2 min.", "Together these used 45 vCPU-minutes."]}}